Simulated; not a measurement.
{"formula": "Pt5Se4", "space_group": "P2_1/c", "property": "relaxed structure and ground state", "method": {"name": "RPBE", "program": "dft", "in_general": "The crystal is relaxed with density functional theory in a plane-wave PAW code, using RPBE, a GGA functional, with spin. DFT starts from a learned potential's guess (PET-MAD or PET-OMat) where that lies near the starting structure, and from the starting structure too where the guess goes far. A few collinear magnetic orders are tried wherever a moment survives, and the relaxation keeps the starting symmetry unless such an order lowers it. All this is at 0 K, for perfectly ordered crystals, without zero-point energy, spin–orbit coupling, a Hubbard U or long-range dispersion forces."}, "structure": {"cell": {"a": 6.713, "b": 4.724, "c": 11.366, "beta": 101.62}, "sites": [["Pt", "2a", 0, 0, 0], ["Pt", "4e", 0.2237, 0.1617, 0.6731], ["Pt", "4e", 0.3314, 0.6689, 0.0023], ["Se", "4e", 0.0881, 0.1349, 0.3631], ["Se", "4e", 0.4863, 0.5397, 0.3566]], "relaxed_in": "RPBE", "starting_structure": "a measured one from the Crystallography Open Database", "before_relaxation": {"space_group": "P2_1/c", "cell": {"a": 6.577, "b": 4.61, "c": 11.122, "beta": 101.59}, "sites": [["Pt", "2a", 0, 0, 0], ["Pt", "4e", 0.223, 0.163, 0.674], ["Pt", "4e", 0.331, 0.67, 0.003], ["Se", "4e", 0.089, 0.132, 0.364], ["Se", "4e", 0.491, 0.532, 0.359]]}}, "values": {"volume_Å3_per_atom": 19.62, "density_g_per_cm3": 12.15, "formation_energy_eV_per_atom": -0.248, "band_gap_eV": 0.0, "magnetic_order": "none"}, "measured": ["Measured at an unlisted temperature: a = 6.577 Å, b = 4.610 Å, c = 11.122 Å and β = 101.59° (Matković and Schubert, Journal of the Less Common Metals, 1977; COD 9012387). The relaxed volume is 6.9% larger. In the measured cell, the relaxed fractional coordinates put every atom within 0.06 Å of its measured place."], "notes_on_the_results": {"notes": ["Relaxed Pt₅Se₄: space group P2_1/c, 18 atoms in the primitive cell, 19.62 Å³ per atom, 12.15 g/cm³", "Neighbours: Pt1 has 2 Se at 2.47 Å and 4 Pt (2 at 2.72 and 2 at 2.74 Å). Pt2 has 4 Se (2 at 2.48, 1 at 2.62 and 1 at 2.68 Å) and 2 Pt at 2.70 and 2.74 Å [PtSe₄, with angles of 77 to 163°; 1 more Se at 3.46 Å]. Pt3 has 3 Se (1 at 2.49, 1 at 2.52 and 1 at 2.53 Å) and 3 Pt (1 at 2.70, 1 at 2.72 and 1 at 2.78 Å). Se1 has 4 Pt at 2.47 to 2.68 Å. Se2 has 4 Pt at 2.48 to 2.62 Å.", "Formation energy: −0.248 eV per atom, from fcc Pt (space group Fm-3m) and trigonal Se (space group P3_121).", "Magnetism: no moments. No lower state came from starting with parallel spins.", "Band gap (RPBE): none, so it is a metal. The density of states at the Fermi level, averaged over about 0.1 eV, is 0.34 per eV per atom."]}, "run_times": {"this_calculation": ["RPBE single point, 2 runs (18 atoms): 14 s (96 k-points, light settings) and 19 s (32 k-points, spin-polarised) on 4 vCPUs (AMD EPYC).", "RPBE single point, 3 runs (18 atoms): from 9 s (96 k-points, spin-polarised, light settings) to 15 s (288 k-points) on 16 vCPUs (AMD EPYC), summing to 35 s.", "RPBE relaxation (18 atoms, 120 k-points, 6 steps): 42 s on 16 vCPUs (Intel Xeon).", "RPBE single point with band energies (18 atoms, 144 k-points, bands at 200 k-points): 26 s on 16 vCPUs (AMD EPYC).", "Together these used 30 vCPU-minutes."]}}